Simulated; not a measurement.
{"formula": "C2H2KN9", "space_group": "P2_1/c", "property": "effective masses", "method": {"name": "r²SCAN+rVV10 without spin–orbit coupling or phonons, as the bare bands' conductivity masses, averaged over each edge's carriers at 300 K", "program": "The DFT code and BoltzTraP2 26.3.1"}, "notes": ["A carrier's mass is the harmonic mean over directions.", "The distance to the next band is the least at one k-point, among the states within 0.1 eV of the edge.", "A density-of-states mass gives the effective density of states at 300 K, and can lie under the conductivity mass where a band isn't parabolic.", "Values are capped at 50 mₑ. A heavier mass is only rough, and the interpolation's noise can make it far too light.", "Coordinates of k are in the reciprocal axes of the conventional cell.", "The remaining notes are on the crystal's structure and ground state.", "The gap in r²SCAN+rVV10 is typically 20 to 30% too narrow, by our tests."], "caution": "Some of these results are doubtful; see the notes after them.", "values": {"electron_mass_mₑ": 33, "electron_masses_by_direction_mₑ": {"at 8° from a": 24, "at 8° from the normal to the ab plane": 40, "along b": 43}, "electron_density_of_states_mass_mₑ": 21, "effective_density_of_conduction_states_at_300_K_per_cm3": 2.4e+21, "conduction_bottom_at": "near k = (0.39, 0, −0.42)", "distance_to_the_next_conduction_band_eV": 0.0, "hole_mass_mₑ": 4.7, "hole_masses_by_direction_mₑ": {"at 6° from [10−1]": 2.6, "at 2° from [101]": 4.0, "along b": "over 50"}, "hole_density_of_states_mass_mₑ": 7.1, "effective_density_of_valence_states_at_300_K_per_cm3": 4.7e+20, "valence_top_at": "zone-boundary point k = (0, 0, 0.5)", "distance_to_the_next_valence_band_eV": 0.0}, "structure": {"cell": {"a": 7.731, "b": 11.837, "c": 7.179, "beta": 101.21}, "sites": [["K", "4e", 0.1431, 0.238, 0.0725], ["C", "4e", 0.1813, 0.5604, 0.1977], ["C", "4e", 0.4889, 0.6022, 0.1745], ["N", "4e", 0.0158, 0.595, 0.1847], ["N", "4e", 0.0634, 0.0056, 0.253], ["N", "4e", 0.0495, 0.0762, 0.7942], ["N", "4e", 0.2086, 0.0443, 0.7644], ["N", "4e", 0.2845, 0.7303, 0.0669], ["N", "4e", 0.3134, 0.6249, 0.1465], ["N", "4e", 0.4329, 0.1919, 0.3872], ["N", "4e", 0.4342, 0.0083, 0.2505], ["N", "4e", 0.4363, 0.7332, 0.5492], ["H", "4e", 0.3007, -0.0005, 0.2416], ["H", "4e", 0.5057, 0.5511, 0.6979]], "relaxed_in": "r²SCAN+rVV10", "starting_structure": "a measured one from the Crystallography Open Database"}, "ground_state": {"method": "r²SCAN+rVV10", "program": "dft", "energy_above_hull_meV_per_atom": 220, "magnetic_order": "none"}, "notes_on_the_results": {"notes": ["Holes, whose edge lies at the zone-boundary point k = (0, 0, 0.5): 2.58 mₑ at 6° from [10−1], 4.03 at 2° from [101] and 140 along b, with a harmonic mean of 4.67. Their density-of-states mass, with all bands and valleys, is 7.09 mₑ. Two bands meet at the edge, to within 5 meV."], "on_the_method": {"known_error": "We have no test on bands as narrow as its electrons' and holes', whose masses depend strongly on the functional, and whose real carriers often hop as small polarons."}}, "run_times": {"this_property": ["r²SCAN+rVV10 single point with band energies, 5 runs (56 atoms, 20 k-points): from 9 s (bands at 2 k-points) to 2.2 min (bands at 320 k-points) on 16 vCPUs (AMD EPYC), summing to 4.4 min.", "BoltzTraP2, band interpolation and Boltzmann transport (56 atoms, 8 bands, 193 irreducible k-points): 3 s on 4 vCPUs (AMD EPYC).", "Together these used 71 vCPU-minutes."]}}